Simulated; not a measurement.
{"formula": "Na3Cu(NO3)(P2O7)·3H2O", "space_group": "P2_1/m", "property": "a calculation that gave no result", "of": {"calculation": "magnetocrystalline anisotropy", "settings": {"functional": "r2SCAN", "self-consistent": false}}, "method": {"name": "magnetocrystalline anisotropy, for the crystal as relaxed in r²SCAN+U (U = 3 eV on Cu)", "program": "dft"}, "notes": ["The remaining notes are on the crystal's structure and ground state.", "In our tests on ten oxides and oxychlorides of divalent Cu, the gap in r²SCAN with a U missed measured ones by 0.4 eV on average, and was from 1.0 too narrow to 0.4 too wide.", "r²SCAN+U can choose the wrong magnetic order, or give one to a crystal that really has none."], "structure": {"cell": {"a": 7.232, "b": 8.222, "c": 9.882, "beta": 107.31}, "sites": [["Na", "2e", 0.3376, 0.25, 0.569], ["Na", "4f", 0.4697, 0.0353, 0.1794], ["Cu", "2a", 0, 0, 0], ["P", "2e", 0.2314, 0.25, 0.8714], ["P", "2e", 0.8262, 0.25, 0.7525], ["N", "2e", 0.1201, 0.25, 0.2763], ["H", "2e", 0.5889, 0.25, 0.0016], ["H", "2e", 0.7671, 0.25, 0.1337], ["H", "4f", 0.1699, 0.5734, 0.613], ["H", "4f", 0.3004, 0.6077, 0.5192], ["O", "2e", 0.0161, 0.25, 0.1495], ["O", "2e", 0.0414, 0.25, 0.7322], ["O", "2e", 0.0413, 0.25, 0.3738], ["O", "2e", 0.3005, 0.25, 0.3062], ["O", "2e", 0.4051, 0.25, 0.8165], ["O", "2e", 0.6257, 0.25, 0.1048], ["O", "2e", 0.6817, 0.25, 0.6064], ["O", "4f", 0.1859, 0.5954, 0.1655], ["O", "4f", 0.2226, 0.0943, 0.9536], ["O", "4f", 0.2866, 0.5349, 0.5946]], "relaxed_in": "r²SCAN+U (U = 3 eV on Cu)", "starting_structure": "a measured one from the Crystallography Open Database"}, "ground_state": {"method": "r²SCAN+U", "program": "dft", "energy_above_hull_meV_per_atom": 0, "magnetic_order": "antiferromagnetic"}, "notes_on_the_results": {"notes": ["The anisotropy is not settled, since second variation couldn't be solved, and self-consistent runs alone aren't made for an order of so low a symmetry. The finest k-mesh has 24 points, with a smearing of 0.05 eV."]}, "run_times": {"this_calculation": ["r²SCAN single point with force-theorem magnetic anisotropy, stopped by an error (52 atoms, 24 k-points, spin-polarised): 2.0 min on 16 vCPUs (AMD EPYC).", "r²SCAN single point (52 atoms, 24 k-points, spin-polarised): 54 s on 16 vCPUs (AMD EPYC).", "pymatgen, Ewald sums of magnetic dipoles: 1 s on 4 vCPUs (AMD EPYC).", "Together these used 46 vCPU-minutes."]}}